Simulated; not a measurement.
{"formula": "HfCo", "space_group": "Pm-3m", "property": "relaxed structure and ground state", "method": {"name": "r²SCAN+rVV10", "program": "dft", "spin_orbit_shift_from": {"band gap": "r²SCAN+rVV10+SOC", "formation energy": "r²SCAN+rVV10+SOC"}, "in_general": "The crystal is relaxed with density functional theory in a plane-wave PAW code, using r²SCAN+rVV10, with spin. That is r²SCAN, a meta-GGA functional, with the nonlocal rVV10 term for dispersion forces. DFT starts from a learned potential's guess (PET-MAD or PET-OMat) where that lies near the starting structure, and from the starting structure too where the guess goes far. A few collinear magnetic orders are tried wherever a moment survives, and the relaxation keeps the starting symmetry unless such an order lowers it. All this is at 0 K, for perfectly ordered crystals, without zero-point energy, spin–orbit coupling or a Hubbard U.", "caveats": ["In our tests, without rVV10, r²SCAN made most magnetic metals' net moments too large, a few by over half. A weak moment can be several times too large, and even a large one may not be real.", "r²SCAN puts the magnetic metals Cr, Fe and Co too low in energy beside many of their compounds, so one that has been made can seem unstable, most of all where that element is among its competing phases. In our tests, the formation energies of CoSb, Co₂P, Zr₂Co, HfCo₂, FeGe, FeSi and Cr₃Si lay about 0.1 to 0.2 eV per atom above measured ones, but those of Pt's alloys with Cr or Fe (CrPt₃, FePt, FePt₃ and Fe₃Pt) lay about as far below.", "In tests, the formation energies of hafnium's oxides and nitrides differed by up to 0.07 eV per atom between programs that used the same functional."]}, "notes": ["r²SCAN puts the magnetic metals Cr, Fe and Co too low in energy beside many of their compounds, so one that has been made can seem unstable, most of all where that element is among its competing phases. In our tests, the formation energies of CoSb, Co₂P, Zr₂Co, HfCo₂, FeGe, FeSi and Cr₃Si lay about 0.1 to 0.2 eV per atom above measured ones, but those of Pt's alloys with Cr or Fe (CrPt₃, FePt, FePt₃ and Fe₃Pt) lay about as far below.", "In our tests, without rVV10, r²SCAN made most magnetic metals' net moments too large, a few by over half. A weak moment can be several times too large, and even a large one may not be real."], "values": {"volume_Å3_per_atom": 15.73, "density_g_per_cm3": 12.53, "formation_energy_eV_per_atom": -0.416, "cohesive_energy_eV_per_atom": 6.25, "band_gap_eV": 0.0, "formation_energy_with_spin_orbit_eV_per_atom": -0.426, "band_gap_with_spin_orbit_eV": 0.0, "magnetic_order": "ferromagnetic", "net_spin_moment_μB_per_formula_unit": 0.97, "largest_atomic_spin_moment_μB": 1.42}, "structure": {"cell": {"a": 3.157}, "sites": [["Hf", "1a", 0, 0, 0], ["Co", "1b", 0.5, 0.5, 0.5]], "relaxed_in": "r²SCAN+rVV10", "starting_structure": "a measured one from the Crystallography Open Database", "before_relaxation": {"space_group": "Pm-3m", "cell": {"a": 3.164}, "sites": [["Hf", "1a", 0, 0, 0], ["Co", "1b", 0.5, 0.5, 0.5]]}}, "measured": ["Measured at an unlisted temperature: a = 3.164 Å (Journal of the Less-Common Metals 64, 277, 1979; COD 1525530). The relaxed volume is 0.7% smaller."], "notes_on_the_results": {"notes": ["Relaxed HfCo: space group Pm-3m, 2 atoms in the primitive cell, 15.73 Å³ per atom, 12.53 g/cm³", "Neighbours: Hf has 8 Co at 2.73 Å and 6 Hf at 3.16 Å. Co has 8 Hf at 2.73 Å and 6 Co at 3.16 Å.", "Formation energy: −0.416 eV per atom, from hcp Hf (space group P6_3/mmc) and ferromagnetic fcc Co (space group Fm-3m, lower in r²SCAN+rVV10 than its usual form).", "Cohesive energy: 6.25 eV per atom, from free atoms. The elements' own are Hf 6.69, Co 4.99. The calculated values leave out spin–orbit coupling, which lowers the cohesive energy of this crystal by 0.20 eV per atom, to 6.05. That estimate combines the change in its formation energy with those in the elements' own cohesive energies.", "Magnetism: ferromagnetic, with a net moment of 0.97 μB per formula unit (μ₀M = 0.358 T). The moments within atomic spheres, whose radii are about 0.4 of each atom's shortest bond and so grow with it, are Hf −0.18, Co 1.42 μB.", "This is the lowest state found from seven collinear starts. On the structure relaxed from parallel spins, rougher runs with fewer k-points give the states these energies in meV per Co, by the share of Co–Co pairs that are opposed: parallel, 0; 1/6 at 3.16 Å, +40; 1/3 at 3.16 Å, +105; half at 3.16 Å, +141; all at 3.16 Å, +165. With each relaxed and with the full k-points, the best other state lies 34 meV per Co higher. The best other state turns over less often than the simplest orders do, as with two layers up and two down, or unevenly, as with one spin in four. The lowest of those simplest orders lies at +105 meV per Co with the full k-points. The list leaves out further states, from +145 up.", "Band gap (r²SCAN+rVV10): none, so it is a metal. The density of states at the Fermi level, averaged over about 0.1 eV, is 0.38 per eV per atom. Its spin polarisation is 63%, in favour of the majority spin.", "In r²SCAN+rVV10 it is a metal with spin–orbit coupling and without it. The coupling lowers the density of states at the Fermi level by 0.01 per eV per atom, to 0.37.", "Spin moments in μB with the coupling (and without it, on the same k-mesh), given without their signs, and started from the ground state's own along c: Hf 0.17 (0.18), Co 1.42 (1.42), net 0.98 (0.97) per formula unit. Orbital moments aren't counted.", "In r²SCAN+rVV10 the coupling lowers the formation energy by 0.010 eV per atom, to −0.426."]}, "run_times": {"this_calculation": ["r²SCAN+rVV10 single point, 8 runs: from 3 s (2 atoms, 250 k-points, spin-polarised) to 43 s (8 atoms, 512 k-points, spin-polarised, light settings) on 4 vCPUs, summing to 81 s.", "r²SCAN+rVV10 single point, 2 runs (8 atoms, spin-polarised): 12 s (512 k-points, light settings) and 95 s (1,728 k-points) on 16 vCPUs.", "r²SCAN+rVV10 relaxation (2 atoms, 2,916 k-points, spin-polarised, 5 steps): 42 s on 4 vCPUs (Intel Xeon).", "r²SCAN+rVV10 relaxation, 3 runs (spin-polarised): from 19 s (2 atoms, 6,912 k-points, 4 steps) to 2.5 min (4 atoms, 3,388 k-points, 7 steps) on 16 vCPUs (AMD EPYC), summing to 3.6 min.", "r²SCAN+rVV10 single point with band energies (2 atoms, 6,912 k-points, bands at 231 k-points, spin-polarised): 17 s on 4 vCPUs (Intel Xeon).", "r²SCAN+rVV10 single point with density of states (2 atoms, 4,394 k-points, spin-polarised): 14 s on 4 vCPUs (Intel Xeon).", "r²SCAN+rVV10+SOC single point with density of states (2 atoms, 4,394 k-points): 2.4 min on 4 vCPUs (Intel Xeon).", "Together these used 1.8 vCPU-hours."]}}